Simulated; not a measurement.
{"formula": "La2Rh5As2", "space_group": "P4/mmm", "property": "relaxed structure and formation energy", "method": {"name": "r²SCAN", "program": "dft", "known_error": "On compounds other than oxides and halides in our tests, it missed measured formation enthalpies by 0.06 eV per atom and volumes by 1.6% on average. Its competing phases and elements may have used any of our builds. Put on one zero, their energies agreed within 0.13 meV per atom in nine of ten, but about one magnetic run in fifty ended in another state."}, "notes": ["A learned potential took the relaxation's first steps, and DFT finished it. No distortion of lower symmetry was looked for, except any that an order of spins or orbitals brings, so the crystal may be unstable against one.", "The hull is built from a list of measured and predicted phases of these elements, in the same method. Most of those were relaxed by a learned potential and then loosely by DFT, which in a few left the potential's cell as it was.", "In our tests the cohesive energies of 22 transition metals missed by 0.4 eV per atom on average, and a compound carries its elements' errors in proportion.", "The states at the Fermi level are averaged over about 0.1 eV.", "A label such as La1 counts that element's sites, in the structure's order.", "The formation energy is relative to double hcp La, fcc Rh and black As (not its usual form).", "Our list of phases has no other structure of this formula, so none was compared."], "values": {"formation_energy_eV_per_atom": -0.839, "energy_above_hull_meV_per_atom": 55, "cohesive_energy_eV_per_atom": 5.37, "band_gap_eV": 0.0, "states_at_fermi_level_per_eV_per_atom": 0.3, "unenhanced_sommerfeld_coefficient_mJ_per_K2_per_mol_of_atoms": 0.72, "density_g_per_cm3": 9.47, "volume_Å3_per_atom": 18.36, "magnetic_order": "none", "dimensions_of_bonding": 3, "is_polar": false, "nearest_neighbours_Å": {"Rh–As": 2.37, "La–Rh": 3.0, "Rh–Rh": 3.0}, "neighbours": {"La1": "12 Rh (8 at 3.00 and 4 at 3.02 Å) [cuboctahedron]", "La2": "8 Rh at 3.23 Å and 8 As at 3.33 Å", "Rh1": "8 Rh at 3.00 Å, 4 La at 3.02 Å and 2 As at 3.12 Å", "Rh2": "2 As at 2.37 Å (129° apart), 4 La (2 at 3.00 and 2 at 3.23 Å) and 6 Rh (2 at 3.00 and 4 at 3.02 Å)", "As": "5 Rh (4 at 2.37 and 1 at 3.12 Å), 1 As at 2.81 Å and 4 La at 3.33 Å"}, "lowest_mixture_of_other_formulas": [{"formula": "LaRh2As", "space_group": "Cmcm", "share_of_atoms": 0.889, "formation_energy_eV_per_atom": -1.006, "structure_is_by_analogy": true}, {"formula": "Rh", "share_of_atoms": 0.111}], "energy_above_that_mixture_meV_per_atom": 55}, "structure": {"cell": {"a": 4.273, "c": 9.054}, "sites": [["La", "1a", 0, 0, 0], ["La", "1b", 0, 0, 0.5], ["Rh", "1c", 0.5, 0.5, 0], ["Rh", "4i", 0, 0.5, 0.2321], ["As", "2h", 0.5, 0.5, 0.3451]], "relaxed_in": "r²SCAN", "before_relaxation": {"source": "a calculated one from the Alexandria database", "space_group": "P4/mmm", "cell": {"a": 4.312, "c": 9.05}, "sites": [["La", "1a", 0, 0, 0], ["La", "1b", 0, 0, 0.5], ["Rh", "1c", 0.5, 0.5, 0], ["Rh", "4i", 0, 0.5, 0.2325], ["As", "2h", 0.5, 0.5, 0.3465]]}}, "notes_on_the_results": {"notes": ["Through its 8 As, La2 shares faces with 4 La, and edges with 4 La. That count leaves out Rh.", "No lower state came from starting with parallel spins."]}, "run_times": {"relaxation_and_ground_state": ["The learned potential PET-MAD, first guess at the structure, which DFT may not use (9 atoms): 10 s on 4 vCPUs (AMD EPYC).", "r²SCAN single point, 5 runs (9 atoms): from 9 s (192 k-points, light settings) to 19 s (512 k-points) on 4 vCPUs (AMD EPYC), summing to 67 s.", "r²SCAN relaxation (9 atoms, 216 k-points, 6 steps): 24 s on 4 vCPUs (AMD EPYC).", "r²SCAN relaxation (9 atoms, 512 k-points, 5 steps): 11 s on 16 vCPUs (AMD EPYC).", "r²SCAN single point with band energies (9 atoms, 294 k-points, bands at 144 k-points): 9 s on 16 vCPUs (AMD EPYC).", "Together these used 12 vCPU-minutes."]}}